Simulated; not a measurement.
{"formula": "Hf4CoGe", "space_group": "P4/mcc", "property": "relaxed structure and formation energy", "method": {"name": "r²SCAN", "program": "dft", "known_error": "On magnetic metals in our tests, it missed measured formation enthalpies by 0.08 eV per atom and volumes by 2% on average. Its competing phases and elements may have used any of our builds. Put on one zero, their energies agreed within 0.13 meV per atom in nine of ten, but about one magnetic run in fifty ended in another state."}, "notes": ["A learned potential took the relaxation's first steps, and DFT finished it. No distortion of lower symmetry was looked for, except any that an order of spins or orbitals brings, so the crystal may be unstable against one.", "The values with spin–orbit coupling rest on a further run, with no atom moved and the spins started along c. All the others leave it out.", "The hull is built from a list of measured and predicted phases of these elements, in the same method. Most of those were relaxed by a learned potential and then loosely by DFT, which in a few left the potential's cell as it was.", "In our tests the cohesive energies of 22 transition metals missed by 0.4 eV per atom on average, and a compound carries its elements' errors in proportion.", "The states at the Fermi level are averaged over about 0.1 eV.", "The formation energy is relative to hcp Hf, ferromagnetic fcc Co (lower in r²SCAN than its usual form) and diamond Ge.", "Our list of phases has no other structure of this formula, so none was compared.", "r²SCAN puts the magnetic metals Cr, Fe and Co too low in energy beside many of their compounds, so one that has been made can seem unstable, most of all where that element is among its competing phases. In our tests, the formation energies of CoSb, Co₂P, Zr₂Co, HfCo₂, FeGe, FeSi and Cr₃Si lay about 0.1 to 0.2 eV per atom above measured ones, but those of Pt's alloys with Cr or Fe (CrPt₃, FePt, FePt₃ and Fe₃Pt) lay about as far below."], "caution": "Some of these results are doubtful; see the notes after them.", "structure": {"cell": {"a": 6.44, "c": 5.388}, "sites": [["Hf", "8m", 0.1508, 0.3241, 0], ["Co", "2a", 0, 0, 0.25], ["Ge", "2c", 0.5, 0.5, 0.25]], "relaxed_in": "r²SCAN", "before_relaxation": {"source": "a calculated one from the Alexandria database", "space_group": "P4/mcc", "cell": {"a": 6.491, "c": 5.36}, "sites": [["Hf", "8m", 0.1498, 0.3251, 0], ["Co", "2a", 0, 0, 0.25], ["Ge", "2c", 0.5, 0.5, 0.25]]}}, "values": {"formation_energy_eV_per_atom": -0.427, "energy_above_hull_meV_per_atom": 69, "cohesive_energy_eV_per_atom": 6.1, "band_gap_eV": 0.0, "states_at_fermi_level_per_eV_per_atom": 1.13, "unenhanced_sommerfeld_coefficient_mJ_per_K2_per_mol_of_atoms": 2.66, "density_g_per_cm3": 12.56, "volume_Å3_per_atom": 18.62, "magnetic_order": "ferromagnetic", "kind_of_order_is_decided_in_this_method": false, "net_moment_μB_per_formula_unit": 0.08, "formation_energy_with_spin_orbit_eV_per_atom": -0.434, "band_gap_with_spin_orbit_eV": 0.0, "states_at_fermi_level_with_spin_orbit_per_eV_per_atom": 1.11, "dimensions_of_bonding": 3, "is_polar": false, "nearest_neighbours_Å": {"Hf–Co": 2.67, "Ge–Ge": 2.69}, "neighbours": {"Hf": "2 Co at 2.67 Å, 2 Ge at 2.86 Å and 11 Hf at 2.98 to 3.56 Å", "Co": "8 Hf at 2.67 Å and 2 Co at 2.69 Å", "Ge": "2 Ge at 2.69 Å and 8 Hf at 2.86 Å"}, "lowest_mixture_of_other_formulas": [{"formula": "Hf2Ge", "space_group": "I4/mcm", "share_of_atoms": 0.5, "formation_energy_eV_per_atom": -0.718, "structure_is_from": "the Materials Project"}, {"formula": "HfCo", "space_group": "Pm-3m", "share_of_atoms": 0.333, "formation_energy_eV_per_atom": -0.412, "structure_is_from": "the Materials Project"}, {"formula": "Hf", "share_of_atoms": 0.167}], "energy_above_that_mixture_meV_per_atom": 69}, "notes_on_the_results": {"notes": ["The relaxed crystal is itself among the listed phases, one from Alexandria.", "The magnetic order is undecided, since the lowest states are too close to rank with confidence. DFT often gives a metal weak moments that the real one lacks, so this one's may not be real."]}, "run_times": {"relaxation_and_ground_state": ["The learned potential PET-OMat, first guess at the structure, which DFT may not use (12 atoms): 9 s on 4 vCPUs (Intel Xeon).", "r²SCAN single point, 4 runs (12 atoms): from 25 s (48 k-points, spin-polarised) to 3.1 min (384 k-points, spin-polarised) on 4 vCPUs, summing to 4.5 min.", "r²SCAN single point (24 atoms, 90 k-points, spin-polarised, light settings): 5 s on one H100 GPU.", "r²SCAN relaxation, 2 runs (12 atoms, 160 k-points, spin-polarised): 1.7 min (5 steps) and 1.8 min (6 steps) on 4 vCPUs (Intel Xeon).", "r²SCAN single point, 6 runs (12 atoms, light settings): from 16 s (180 k-points) to 95 s (180 k-points, spin-polarised) on 4 vCPUs (Intel Xeon), summing to 5.5 min.", "r²SCAN single point, 7 runs (24 atoms, spin-polarised, light settings): from 19 s (90 k-points) to 60 s (128 k-points) on 16 vCPUs (AMD EPYC), summing to 4.3 min.", "r²SCAN single point with band energies (12 atoms, 384 k-points, bands at 118 k-points, spin-polarised): 12 min on 4 vCPUs (AMD EPYC 7R43).", "r²SCAN single point with density of states, 2 runs (12 atoms, 108 k-points, 864-point k-mesh for the density of states, spin-polarised): 56 to 85 s each on 4 vCPUs (AMD EPYC).", "r²SCAN+SOC single point with density of states (12 atoms, 108 k-points, 864-point k-mesh for the density of states): 30 min on 4 vCPUs (Intel Xeon 6975P-C).", "Together these used 5.0 vCPU-hours and 5 s of an H100."]}}